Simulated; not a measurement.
{"formula": "YNiGe3", "space_group": "Cmmm", "property": "surface energy and work function", "of": {"face": "(0 0 1)", "termination": "half a plane of YGe, with NiGe2 at 2.04 Å beneath it as cut"}, "method": {"name": "r²SCAN on a slab", "program": "dft", "known_error": "In our r²SCAN tests, work functions were 0.2 eV too low on average and up to 0.7 (37 faces of 16 crystals), and five elements' mean surface energies within 21% of measurement; compounds' are untested."}, "notes": ["The slab has no spin, so any moment that Ni would take up at the face is left out.", "The surface stress is rough: in our test on one face of a metal, it went from 0.8 to 1.9 N/m with the mesh and the thickness.", "The cut leaves half of one plane on each side, and a face that ends in a whole plane can have very different values.", "The cut breaks 18.3 Y–Ge (3.06 to 3.21 Å), 9.1 Y–Ni (3.15 Å), 4.6 Ni–Ge (2.33 Å) and 2.3 Ge–Ge (2.46 Å) bonds per nm², for the two new faces together.", "The slab is bare and stoichiometric. A learned potential (PET-OMat) chose its cut and starting positions, from which r²SCAN relaxed it. A reconstruction may have been missed, and no other thickness was tried."], "structure": {"cell": {"a": 4.073, "b": 21.48, "c": 4.082}, "sites": [["Y", "4i", 0, 0.1685, 0], ["Ni", "4j", 0, 0.39, 0.5], ["Ge", "4i", 0, 0.4428, 0], ["Ge", "4j", 0, 0.0574, 0.5], ["Ge", "4j", 0, 0.2837, 0.5]], "relaxed_in": "r²SCAN", "starting_structure": "a calculated one from the Materials Project", "slab": {"atoms": 30, "thickness_A": 12.2, "surface_cell": {"a": 4.07, "b": 10.93, "gamma": 100.7}}}, "values": {"surface_energy_J_per_m2": 1.58, "work_function_eV": 3.72, "tensile_surface_stress_averaged_over_directions_N_per_m": 1.1, "outer_atoms_move_out_from_slab_middle_A": {"Y": -0.24, "Ge": 0.11}}, "ground_state": {"method": "r²SCAN", "program": "dft", "energy_above_hull_meV_per_atom": 0, "magnetic_order": "none"}, "notes_on_the_results": {"notes": ["Another cut of this face gives 1.41 J/m², as the mean of its two sides."]}, "run_times": {"this_property": ["The learned potential PET-OMat, first guess at the structure, which DFT may not use (10 atoms): 7 s on 4 vCPUs (Intel Xeon).", "The learned potential PET-OMat, screening and relaxations of candidate slabs, 3 runs (at most 112 atoms): from 26 s (1 face) to 2.9 min (14 faces) on 16 vCPUs, summing to 4.2 min.", "r²SCAN relaxation in a fixed cell, 4 runs (cell with vacuum): from 17 s (10 atoms, 81 k-points, 7 steps) to 2.9 min (30 atoms, 36 k-points, 11 steps) on 16 vCPUs (AMD EPYC), summing to 5.5 min.", "r²SCAN single point, 6 runs: from 21 s (10 atoms, 1,120 k-points) to 75 s (40 atoms, 50 k-points, cell with vacuum) on 16 vCPUs (AMD EPYC), summing to 5.1 min.", "r²SCAN single point (10 atoms, 196 k-points, cell with vacuum): 49 s on 4 vCPUs (AMD EPYC).", "Together these used 4.0 vCPU-hours.", "These runs were for 4 cuts of its faces together."]}}